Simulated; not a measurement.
{"material": "amorphous Si₂₇Sb₁₀Se₆₃", "family": "selector and phase-change alloys", "design": {"base": "Se", "second": "Sb", "second_percent": 10, "third": "Si", "third_percent": 27, "fourth": null, "fourth_percent": 0}, "nominal_atomic_percent": {"Sb": 10.0, "Se": 63.0, "Si": 27.0}, "method": "A learned potential (a NEP) cooled 6 melts of about 100 atoms (starting temperature 1200 K) at 0.7 K/ps, under 0.3 GPa, and another, PET-MAD, annealed them. r²SCAN+rVV10 then relaxed each glass's atoms and volume at 0 K. The melts were cooled under a load, which was chosen to bring six trial glasses near their measured densities. So fast a quench leaves more disorder than a real glass has, and the composition may really crystallise or unmix. VASP then calculated the cells in r²SCAN+rVV10 at one k-point, without spin. A cell counts as relaxed if no force is over 0.15 eV/Å. A learned potential proposes how the ions follow a strain or a field, and directions in which it slides are pinned. That can leave one cell's modulus a fifth too high. The moduli are Voigt's averages, an upper bound. Neighbours are counted within 0.4 Å of the sum of their covalent radii but not across four-membered rings, and their means are over the atoms. The mean bond length averages each kind of bond's median. The formation energy is from the elements' crystals and molecules, whose runs had their own cutoff and k-meshes, with no correction. The electrons' responses are plain r²SCAN's. The spectrum is of independent electrons on a finer mesh, with the empty bands raised by HSE06's shift. Tauc's line is fitted where α is 100,000 to 400,000 per cm. The index is at 1550 nm, from that spectrum alone. The index leaves out the defects' absorption, below the Tauc gap or under 0.25 eV in r²SCAN. A nearly gapless cell's index can be a fifth from the others'.", "check_against_measurements": {"summary": "Against measurements on chalcogenide films and glasses, this method's mean error, and its root-mean-square error in a change, were: density 3% low and 4% (32 cases, and 1 with no value); Young's modulus 14% low and 20% (32 cases); index 7% high and 11% (18 cases); dielectric constant κ 4% high and 24% (8 cases, and 2 with no value); Tauc gap 22% low and 29% (27 cases). Over amorphous materials of all sorts, they were 1% high and 2% for 50 bond lengths, and 1% high and 13% for 53 coordination numbers. Between like materials the Tauc gap did no better than predicting no change. There were too few cases to judge dielectric constant κ. No formation energy or thermal conductivity was compared.", "properties": {"density": {"bar": "met", "least_change_taken_as_resolved": "10%"}, "Young's modulus": {"bar": "missed, with an error in a change of 20%, against a bar of 13% and 44% for predicting no change", "least_change_taken_as_resolved": "22%"}, "refractive index": {"bar": "missed, with an error in a change of 11%, against a bar of 3.5% and 22% for predicting no change", "least_change_taken_as_resolved": "13%"}, "mean bond length": {"bar": "missed, with an error in a change of 2.7% among films, against a bar of 2% and 22% for predicting no change", "least_change_taken_as_resolved": "4%"}, "mean coordination number": {"bar": "missed, with an error in a change of 13% (15% among films), against a bar of 10% and 69% for predicting no change", "least_change_taken_as_resolved": "17%"}}, "failed": {"Tauc gap, between like materials": "an error in a change of 29%, against a bar of 9% and 24% for predicting no change"}}, "remarks": ["Tauc's line is fitted to the cells' mean r²SCAN spectrum of independent electrons, raised by that much, where α is 100,000 to 400,000 cm⁻¹."], "density_g_per_cm3": {"mean": 3.635, "standard_error": 0.046, "cells": 6}, "youngs_modulus_gpa": {"mean": 15.092, "standard_error": 1.124, "cells": 5}, "refractive_index": {"mean": 2.288, "standard_error": 0.04, "cells": 4}, "static_dielectric_constant": {"mean": 7.992, "standard_error": 0.348, "cells": 4}, "tauc_gap_ev": {"mean": 2.064, "standard_error": 0.102, "cells": 4}, "mean_coordination": {"mean": 2.647, "standard_error": 0.004, "cells": 6}, "mean_bond_length_angstrom": {"mean": 2.363, "standard_error": 0.001, "cells": 6}, "formation_energy_ev_per_atom": {"mean": -0.346, "standard_error": 0.001, "cells": 6}, "reuss_lower_bound_on_youngs_modulus_gpa": 12.029, "neighbours": {"Sb": {"Sb": {"number": 0.5, "median_distance_angstrom": 2.918}, "Se": {"number": 2.367, "median_distance_angstrom": 2.622}, "Si": {"number": 0.067, "median_distance_angstrom": 2.609}}, "Se": {"Sb": {"number": 0.376, "median_distance_angstrom": 2.622}, "Si": {"number": 1.648, "median_distance_angstrom": 2.29}}, "Si": {"Sb": {"number": 0.025, "median_distance_angstrom": 2.609}, "Se": {"number": 3.846, "median_distance_angstrom": 2.29}, "Si": {"number": 0.123, "median_distance_angstrom": 2.36}}}, "spectrum": {"note": "Near and below the gap it includes the defect states that so fast a quench leaves.", "photon_energy_ev": [1.1, 1.6, 2.1, 2.6, 3.1, 3.6, 4.1, 4.6, 5.1], "epsilon_2": [0.064, 0.785, 0.433, 1.015, 2.38, 3.899, 5.065, 5.597, 6.014]}, "notes_on_the_results": {"remarks": ["Cell 1 gave no elastic constants. They came out unstable, which this method's noise can cause.", "HSE06's highest filled and lowest empty levels at Γ, which may be a defect's, lie 0.90, 0.67, 1.13, 1.13 eV apart in the cells. It puts the six levels on each side of the gap 0.49 eV further apart, on average, than r²SCAN does.", "The cells' own indices are 2.211, 2.228, 2.373, 2.334, and those cells' mean density is 3.609 g/cm³."]}, "run_times": ["melt and quench on a learned NEP in LAMMPS, and an anneal on PET-MAD-S 1.6, 6 runs (100 atoms): 982 to 1,102 s each on 4 vCPUs (AMD EPYC).", "r²SCAN+rVV10 relaxation in VASP, 6 runs (100 atoms): 907 to 2,827 s each on 16 vCPUs (AMD EPYC, Intel Xeon).", "r²SCAN response to a field in VASP, 4 runs (100 atoms): 2,199 to 4,121 s each on 16 vCPUs (AMD EPYC).", "r²SCAN+rVV10 force constants in VASP, 4 runs (100 atoms): 619 to 938 s each on 16 vCPUs (AMD EPYC, Intel Xeon).", "r²SCAN+rVV10 elastic constants in VASP, with no result: 1,858 s on 16 vCPUs (AMD EPYC).", "HSE06 levels in VASP, 4 runs (100 atoms): 167 to 285 s each on 16 vCPUs (AMD EPYC).", "r²SCAN optical spectrum in VASP, 4 runs (100 atoms): 420 to 1,576 s each on 16 vCPUs (AMD EPYC, Intel Xeon).", "r²SCAN+rVV10 elastic constants in VASP, 5 runs (100 atoms): 625 to 1,347 s each on 16 vCPUs (AMD EPYC, Intel Xeon)."]}